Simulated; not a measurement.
{"formula": "Ba2RhGa", "space_group": "R3m", "property": "orbital make-up of the electronic states", "method": {"name": "r²SCAN+rVV10, with Löwdin's projections of the states", "program": "our DFT code", "known_error": "In our tests on 61 crystals, our DFT code and VASP agreed within 0.05 eV on a centre and 1 point on a share nine times in ten, but another choice of orbitals often changes a share by 10 to 60% of itself, and typically moves a centre by 0.1 eV, or by 0.3 for an early metal's d and 0.7 for a metal's p."}, "notes": ["Our DFT code projects the states on free atoms' orbitals, made orthogonal by Löwdin's method, and our own script averages over energy, so counts and shares are approximate.", "A shell's centre is the mean energy of the middle 80% of its filled states, over all its element's atoms, and its marks are the means around their 10% and 90% points. Its count includes its share of the bonds, so a formally empty shell has one too.", "Energies are from the Fermi level, and states are counted down to −12 eV, or −17 for Ba 5p, Ga 4s and Ga 4p. A shell may have gaps between its marks, so its centre is a mean and needn't be a level. Weight in a distant band can pull a mark far out, and the centre too.", "Densities of states are of both spins, and are converged to about 5%, except beside narrow peaks and in dips. Those at the Fermi level are averaged over about 0.1 eV, so beside a steep edge they take in its tail.", "The rest of the states lies in shells that aren't named, such as most elements' outer s, or in no orbital, as between the atoms. Most metals' empty p shells aren't projected on, so their neighbours' counts and shares take in part of that weight.", "The empty d shell of Ba is projected on for the shares, and not for the counts.", "The d shell of Ba is wide enough to take in part of the neighbours' states, so its weight at the Fermi level can be too high.", "These states are calculated without spin–orbit coupling, which would split Ba 5p."], "structure": {"cell": {"a": 4.382, "c": 26.342}, "sites": [["Ba", "3a", 0, 0, 0], ["Ba", "3a", 0, 0, 0.1666], ["Rh", "3a", 0, 0, 0.4162], ["Ga", "3a", 0, 0, 0.75]], "relaxed_in": "r²SCAN+rVV10", "starting_structure": "a calculated one from the Open Quantum Materials Database"}, "values": {"filled_shells": {"Ba 5p": {"electrons_per_atom": 6.0, "centre_eV": -14.13, "lower_mark_eV": -14.4, "upper_mark_eV": -13.9}, "Rh 4d": {"electrons_per_atom": 8.7, "centre_eV": -2.19, "lower_mark_eV": -3.1, "upper_mark_eV": -1.4}, "Ga 4s": {"electrons_per_atom": 1.5, "centre_eV": -6.41, "lower_mark_eV": -7.2, "upper_mark_eV": -2.9}, "Ga 4p": {"electrons_per_atom": 2.4, "centre_eV": -2.24, "lower_mark_eV": -6.1, "upper_mark_eV": -0.3}}, "states_at_the_fermi_level_per_eV_per_atom": 0.95, "mean_states_per_eV_per_atom_in_ranges_from_the_fermi_level": {"−1.5 to 0 eV": 0.58, "−0.3 to 0 eV": 0.82, "0 to 0.3 eV": 1.14, "0 to 1.5 eV": 1.14}, "shares_at_the_fermi_level_percent": {"Ba 5d": 52, "Ga 4p": 16, "Rh 4d": 15, "Ga 4s": 2, "the rest": 15}, "states_at_the_fermi_level_per_eV_per_atom_of_its_element": {"Ba 5d": 0.98, "Rh 4d": 0.57, "Ga 4s": 0.069, "Ga 4p": 0.62}}, "ground_state": {"method": "r²SCAN+rVV10", "program": "our DFT code", "energy_above_hull_meV_per_atom": 22, "magnetic_order": "none"}, "notes_on_the_results": {"notes": ["Within 1.5 eV of the Fermi level the density of states, per eV and atom and averaged over about 0.1 eV, is highest (1.93) at +1.25 eV. Within 1.5 eV of the Fermi level it is lowest (0.29) at −0.65 eV.", "The remaining notes are on the crystal's structure and ground state.", "The crystal's relaxation began in space group Cm with 4 atoms in the primitive cell, and ended within 0.03 Å of the higher symmetry of space group R3m."]}, "run_times": {"this_property": ["Our DFT code, r²SCAN+rVV10 single point with density of states, 2 runs (4 atoms, 10×10×10 k-mesh, 18×18×18 k-mesh for the density of states): 60 to 86 s each on 16 vCPUs (AMD EPYC).", "Of these, the runs added for the analysis of the shells used 16 vCPU-minutes.", "Of these, the runs added for the analysis of the Fermi level used 23 vCPU-minutes."]}}